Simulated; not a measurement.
{"fragment": "Mo(cyclo[CCHCHCHCHCH])(C6H6)", "formula": "MoC12H11", "abbreviations": {"C6H6": "benzene, C6H6"}, "face": "Mo(110)", "about": "Part of a network of reactions for the thermal atomic layer deposition of Mo on itself. The slab was cut from the crystal at rev-vdW-DF2's lattice (a = 3.149 Å), and is 6.7 Å thick, with its lowest 50% of atoms held. In rev-vdW-DF2's tests of this slab with Cl, CO and an adatom, a finer k-mesh than the energies' moved an energy of adsorption by up to 0.03 eV (1.5%), a wider cell (where the site was the same) by 0.02 eV (0.8%), and more held layers by 0.02 eV (0.9%), where the percentages are of those energies' mean size. ", "method": "Plane-wave PAW DFT. rev-vdW-DF2 made the structures and vibrations, from starts that learned potentials proposed, and r²SCAN+rVV10, optB88-vdW and RPBE are single points on those structures. optB88-vdW is close kin to rev-vdW-DF2, so their agreement shows little, and RPBE has no dispersion, so it binds large fragments too weakly. A star marks what is adsorbed. Each fragment is alone in its cell on a clean face, where a film that grows is crowded and rough. Energies are electronic, with no zero-point energy unless they say so. The slab is Mo100, with its lowest 50 atoms held, in a cell of 1.75 nm² by 25 Å, with a dipole correction. Its k-mesh is 2×2 shifted for structures and 3×3 for energies, which are extrapolated from a Gaussian smearing of 0.2 eV. Each energy had a search for lower electronic states. rev-vdW-DF2's also tested for a magnet, and the other methods have spin only where it found one. Free molecules and solids were relaxed in rev-vdW-DF2 too, in cells and meshes of their own, and each method has one cutoff for them and the slab. Atoms count as bonded within 1.22 times the sum of their covalent radii plus 0.1 Å, and hollows of different stacking aren't told apart. Wavenumbers are with the slab held still, so by the reduced mass the stretch of a bond to one of its atoms is too low, by up to about half where that atom is much the lighter.", "search": "The learned potential PET-MAD relaxed 64 starts, which were made by docking it at random sites. It then tried 32 changes to the lowest. Another learned potential relaxed 96 more starts. DFT relaxed 5 of the proposed structures. Its state came from none of those searches' starts, but from a second search or a saddle's descent.", "known_errors": ["Against 9 binding energies of H, O and small molecules on Ru, Rh and Ir, derived from measurements, the mean absolute error was 0.33 eV (29% of the mean size) in rev-vdW-DF2, 0.49 (43%) in r²SCAN+rVV10, 0.33 (29%) in optB88-vdW and 0.29 (25%) in RPBE. In rev-vdW-DF2, all of them were too strong. RPBE's error is mostly that of NH₃ and two alkanes, which it binds too weakly or not at all. In rev-vdW-DF2, 7 differences between them of over 0.2 eV (0.61 on average) were 25% off, and 100% had the right sign. So rev-vdW-DF2 missed our pass mark (0.2 eV and 25%, with differences under 50% off and 85% right in sign). Trends between faces are barely tested. No measured case had a halogen, a precursor or a large ligand, or was on Mo or a compound.", "In all 26 whole reactions that were checked against tabulated enthalpies (of metal halides, carbonyls and RuO₄), all four methods put the way from the gaseous precursor to the film too far uphill, by a mean 1.6 to 1.9 eV a molecule (47% to 57% of the mean size). Their spread doesn't show this error, and how it's shared among the steps is unknown.", "A random 75 early fragments were searched again, about three times as hard and from another seed. In rev-vdW-DF2 that found a state over 0.1 eV lower (3% of a mean formation energy) in 6 of them, by at most 0.8 eV. The larger ones among them had had about 50 to 65 starts on PET-MAD, where later ones have 112."], "first_starts_that_became_something_else_on_PET-MAD": {"Mo(cyclo[CCCHCHCHCH])(C6H6)* + H*": 4, "MoH(cyclo[CCHCHCHCHCH])(cyclo[CCCHCHCHCH])* + H*": 2, "Mo(cyclo[CCHCHCHCHCH])2* + H*": 2, "Mo([CH][CH]1[CH][CH]2[CH][CH]12)(cyclo[CCHCHCHCHCH])*": 1, "others": 1}, "formation_energy_eV": {"reaction": "Mo(solid) + 12 CH4(g) → Mo(cyclo[CCHCHCHCHCH])(C6H6)* + 18.5 H2(g)", "rev-vdW-DF2": 9.31, "r²SCAN+rVV10": 10.69, "optB88-vdW": 9.5, "RPBE": 13.77, "range": "4.46 eV, 41% of their mean size (1.38 eV without RPBE)", "signs": "agree"}, "in_rev-vdW-DF2": {"bonded": "Mo to 4 Mo; C to 1 Mo (×6); C to 2 Mo (×4); C to 3 Mo", "bonds_to_the_slab_Å": {"Mo1–Mo(s)": [2.41, 2.6, 2.79, 3.0], "C4–Mo(s)": [2.28], "C6–Mo(s)": [2.53, 2.59], "C8–Mo(s)": [2.17], "C10–Mo(s)": [2.42, 2.5], "C12–Mo(s)": [2.38], "C14–Mo(s)": [2.14], "C15–Mo(s)": [2.54, 2.56], "C17–Mo(s)": [2.21], "C19–Mo(s)": [2.55, 2.61, 2.66], "C21–Mo(s)": [2.23], "C23–Mo(s)": [2.55, 2.58]}, "own_bonds_Å": {"Mo1–C2": 2.21, "C2–C4": 1.47, "C4–C6": 1.45, "C6–C8": 1.45, "C8–C10": 1.47, "Mo1–C12": 2.36, "C2–C12": 1.46, "C10–C12": 1.49, "Mo1–C14": 2.17, "C14–C15": 1.47, "C15–C17": 1.45, "C17–C19": 1.46, "C19–C21": 1.46, "C14–C23": 1.47, "C21–C23": 1.44}, "bader_charge_e": -1.97, "bader_charges_e": {"Mo1": 0.54, "C2": -0.21, "C4": -0.18, "C6": -0.19, "C8": -0.2, "C10": -0.24, "C12": -0.29, "C14": -0.48, "C15": -0.19, "C17": -0.18, "C19": -0.24, "C21": -0.18, "C23": -0.18}, "work_function_eV": {"clean": 4.84, "with_it": 4.05}, "d_band_centre_of_the_bonded_atoms_when_clean_eV": -0.2, "largest_move_of_a_slab_atom_Å": 0.14, "wavenumbers_cm-1": "89 100 108 123 144 189 207 219 221 225 238 253 265 280 296 378 406 488 519 524 539 540 547 578 619 659 665 690 696 722 780 818 819 833 841 848 861 864 893 914 922 943 972 985 1054 1060 1076 1081 1107 1186 1233 1241 1247 1292 1296 1312 1313 1331 1337 1345 1350 2784 2854 2911 2940 2941 2967 2984 3039 3061 3064 3064", "poses_and_their_eV_above_it_on_the_structures_mesh": [["Mo to 4 Mo; C to 1 Mo (×6); C to 2 Mo (×4); C to 3 Mo", 0.0], ["Mo to 4 Mo; C to 1 Mo (×3); C to 2 Mo (×2); C to 3 Mo", 0.15], ["Mo to 4 Mo; C to 1 Mo (×5); C to 3 Mo (×2); C to 2 Mo (×2)", 0.32], ["Mo to 4 Mo; C to 1 Mo (×5); H to 1 Mo (×2); C to 2 Mo (×3); C to 3 Mo", 0.35], ["Mo to 4 Mo; C to 2 Mo (×3); H to 1 Mo; C to 3 Mo; C to 1 Mo (×4)", 0.45]], "structure_Å": "Mo1 0.00 0.00 1.95; C2 0.50 -2.02 2.69; H3 -0.04 -1.72 3.62; C4 0.29 -3.43 2.34; H5 -0.60 -3.90 2.76; C6 1.46 -4.28 2.23; H7 1.35 -5.33 2.53; C8 2.80 -3.74 2.30; H9 3.59 -4.30 2.81; C10 2.96 -2.29 2.10; H11 3.94 -1.89 2.41; C12 1.81 -1.42 2.48; H13 2.13 -0.60 3.15; C14 -1.67 1.36 2.24; C15 -1.58 2.82 2.18; H16 -0.61 3.27 2.46; C17 -2.74 3.68 2.28; H18 -2.65 4.65 2.77; C19 -4.05 3.08 2.06; H20 -4.92 3.71 2.35; C21 -4.21 1.64 2.28; H22 -5.11 1.27 2.77; C23 -3.04 0.82 2.21; H24 -3.16 -0.24 2.50; Mo(s) -0.74 -1.30 0.05; Mo(s) -1.63 1.32 0.11; Mo(s) 2.04 -1.23 0.13; Mo(s) 1.13 1.32 0.02; Mo(s) 0.18 -3.84 0.09; Mo(s) 2.92 -3.83 0.13; Mo(s) -2.55 3.87 0.08; Mo(s) -5.32 3.92 0.03; Mo(s) -4.35 1.32 0.09"}, "notes_on_the_results": {"doubts": ["It has a ring that lies on the slab, and holds its Mo by only one carbon, so it's well on the way to splitting."]}, "run_times": ["a search for a fragment's poses with the learned potential PET-MAD (124 atoms): 983 s on 16 vCPUs (AMD EPYC).", "relaxations with a learned potential, and not DFT (124 atoms): 21 s on one shared H100.", "rev-vdW-DF2 relaxation of a slab, 6 runs (100 to 124 atoms): 112 to 700 s each on 16 vCPUs (AMD EPYC).", "rev-vdW-DF2 single point on a slab, with a search for lower electronic states, 3 runs (100 to 124 atoms): 64 to 1,104 s each on 16 vCPUs (AMD EPYC, Intel Xeon).", "r²SCAN+rVV10 single point on a slab, with a search for lower electronic states, 2 runs (100 to 124 atoms): 253 to 381 s each on 16 vCPUs (AMD EPYC).", "optB88-vdW single point on a slab, with a search for lower electronic states, 2 runs (100 to 124 atoms): 78 to 129 s each on 16 vCPUs (AMD EPYC).", "RPBE single point on a slab, with a search for lower electronic states, 2 runs (100 to 124 atoms): 63 to 234 s each on 16 vCPUs (AMD EPYC, Intel Xeon).", "rev-vdW-DF2 force constants of an adsorbate by finite differences in the DFT code, 4 runs (124 atoms): 1,300 to 1,926 s each on 16 vCPUs (AMD EPYC)."]}